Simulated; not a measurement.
{"formula": "HfRuSb", "space_group": "F-43m", "property": "surface energy and work function", "of": {"face": "(1 0 0)", "termination": "half a plane of Ru, with HfSb at 1.57 Å beneath it as cut"}, "method": {"name": "r²SCAN on a slab", "program": "dft", "known_error": "In our r²SCAN tests, work functions were 0.2 eV too low on average and up to 0.7 (37 faces of 16 crystals), and five elements' mean surface energies within 21% of measurement; compounds' are untested."}, "notes": ["The surface stress is rough: in our test on one face of a metal, it went from 0.8 to 1.9 N/m with the mesh and the thickness.", "The cut leaves half of one plane on each side, and a face that ends in a whole plane can have very different values.", "The cut breaks 10.1 Hf–Ru (2.72 Å), 10.1 Hf–Sb (3.14 Å) and 10.1 Ru–Sb (2.72 Å) bonds per nm², for the two new faces together.", "The slab is bare and stoichiometric. A learned potential (PET-OMat) chose its cut and starting positions, from which r²SCAN relaxed it. A reconstruction may have been missed, and no other thickness was tried.", "The values leave out spin–orbit coupling."], "values": {"surface_energy_J_per_m2": 1.52, "work_function_eV": 3.7, "tensile_surface_stress_averaged_over_directions_N_per_m": 1.3, "outer_atoms_move_out_from_slab_middle_A": {"Ru": -0.23}}, "structure": {"cell": {"a": 6.283}, "sites": [["Hf", "4a", 0, 0, 0], ["Ru", "4c", 0.25, 0.25, 0.25], ["Sb", "4b", 0.5, 0.5, 0.5]], "relaxed_in": "r²SCAN", "starting_structure": "a calculated one from the Materials Project", "slab": {"atoms": 30, "thickness_A": 15.7, "surface_cell": {"a": 6.28, "b": 6.28, "gamma": 90.0}}}, "ground_state": {"method": "r²SCAN", "program": "dft", "energy_above_hull_meV_per_atom": 58, "magnetic_order": "none"}, "notes_on_the_results": {"notes": ["Another cut of this face gives 1.6 J/m², as the mean of its two sides."]}, "run_times": {"this_property": ["The learned potential PET-OMat, first guess at the structure, which DFT may not use (3 atoms): 15 s on 4 vCPUs (AMD EPYC).", "The learned potential PET-OMat, screening and relaxations of candidate slabs, 3 runs (at most 112 atoms): from 23 s (1 face) to 64 s (7 faces) on 16 vCPUs (Intel Xeon), summing to 1.9 min.", "r²SCAN relaxation in a fixed cell, 4 runs (cell with vacuum): from 16 s (12 atoms, 81 k-points, 5 steps) to 83 s (21 atoms, 54 k-points, 5 steps) on 16 vCPUs (AMD EPYC), summing to 3.2 min.", "r²SCAN single point, 5 runs: from 63 s (12 atoms, 169 k-points, cell with vacuum) to 2.2 min (3 atoms, 3,510 k-points) on 4 vCPUs (AMD EPYC), summing to 7.5 min.", "r²SCAN single point, 3 runs (cell with vacuum): from 27 s (15 atoms, 169 k-points) to 74 s (21 atoms, 117 k-points) on 16 vCPUs (AMD EPYC), summing to 2.5 min.", "Together these used 2.5 vCPU-hours.", "These runs were for 4 cuts of its faces together."]}}